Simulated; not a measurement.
{"formula": "Sr8Pd5Au", "space_group": "I-4", "property": "electric field gradients and quadrupole couplings", "method": {"name": "r²SCAN", "program": "our DFT code", "known_error": "These runs use's own PAW data, which differ from the ground state's."}, "notes": ["The gradients are for atoms at rest. Vzz is the tensor's principal value of largest size. A coupling is the size of eQVzz/h, for the isotope's tabulated quadrupole moment Q (Stone, IAEA, INDC(NDS)-0833, 2021). A site's number counts its element's sites in the structure's order.", "Spin–orbit coupling is left out, which can move the gradients at and beside Au. In our tests it moved some heavy elements' by next to nothing, and Bi's in Bi₂Se₃ by over half."], "caution": "Some of these results are doubtful; see the notes after them.", "values": {"sites": {"Sr1": {"Vzz_1e21_V_per_m2": -2.0, "asymmetry": 0.32, "isotope": "87Sr", "quadrupole_coupling_size_MHz": 14.7, "highest_NQR_line_MHz": 2.44}, "Sr2": {"Vzz_1e21_V_per_m2": -2.43, "asymmetry": 0.41, "isotope": "87Sr", "quadrupole_coupling_size_MHz": 17.9, "highest_NQR_line_MHz": 2.95}, "Pd1": {"Vzz_1e21_V_per_m2": -3.73, "asymmetry": 0.0, "isotope": "105Pd", "quadrupole_coupling_size_MHz": 59.6, "highest_NQR_line_MHz": 17.9}, "Pd2": {"Vzz_1e21_V_per_m2": -4.09, "asymmetry": 0.29, "isotope": "105Pd", "quadrupole_coupling_size_MHz": 65.2, "highest_NQR_line_MHz": 19.2}, "Au": {"Vzz_1e21_V_per_m2": -9.46, "asymmetry": 0.0, "Vzz_axis": "along c", "isotope": "197Au", "quadrupole_coupling_size_MHz": 125, "highest_NQR_line_MHz": 62.6}}}, "structure": {"cell": {"a": 9.436, "c": 9.374}, "sites": [["Sr", "8g", 0.0638, 0.3128, 0.9375], ["Sr", "8g", 0.067, 0.1806, 0.3121], ["Pd", "2a", 0, 0, 0], ["Pd", "8g", 0.1279, 0.2488, 0.6247], ["Au", "2c", 0, 0.5, 0.25]], "relaxed_in": "r²SCAN", "starting_structure": "a calculated one from the Alexandria database"}, "ground_state": {"method": "r²SCAN", "program": "our DFT code", "energy_above_hull_meV_per_atom": 52, "magnetic_order": "none"}, "notes_on_the_results": {"notes": ["By Löwdin's projections in our DFT code, Au's d orbitals hold 9.71 electrons, and dxy + dx²−y² − (dxz + dyz)/2 − dz² is −0.01, with z along the axis of Vzz. These counts move charge from anions to cations, so they compare only between sites with like neighbours, and to about 0.03 electron. A positive imbalance makes Vzz more positive, but uneven p orbitals, which aren't counted, often outweigh it.", "The gradient at Pd1 and Pd2 is what is left of large parts that cancel. In our repeats of gradients over 0.3 × 10²¹ V/m² that passed our other checks, our DFT code's and VASP's sizes differed by over a quarter at 3 of 36 sites of Pd.", "The gradient at Au is less sure than the known error says. Those of linear gold(I) were 11 to 38% too small, and those of square-planar gold(III) up to 1.9 mm/s off, most of all where the measured one is near zero.", "At Sr1, Sr2, Pd1 and Pd2, a coarser mesh of k-points may change the gradient by up to a quarter, or by 0.04 × 10²¹ V/m² where it is small."]}, "run_times": {"this_property": ["Our DFT code, r²SCAN single point with electric field gradients (14 atoms, 500 k-points): 3.2 min on 4 vCPUs (Intel Xeon).", "Our DFT code, r²SCAN single point with electric field gradients on a coarser k-mesh as a check (14 atoms, 6×6×6 k-mesh): 33 s on 4 vCPUs (Intel Xeon).", "Our DFT code, r²SCAN single point (14 atoms, 6×6×6 k-mesh): 26 s on 16 vCPUs (AMD EPYC).", "Together these used 22 vCPU-minutes."]}}